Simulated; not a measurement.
{"formula": "GeTe", "space_group": "R3m", "property": "point defect", "of": {"defect": "Ga on Ge's site"}, "method": {"name": "DD-RSH-CAM supercell at one k-point, with the atoms relaxed from where r²SCAN+rVV10 left them after a search in PBEsol, and corrected for its size, with r²SCAN+rVV10's changes of energy in a larger supercell of 100 atoms", "program": "VASP 6.6.1, with our DFT code for the band gap and the permittivities, and pydefect 0.10.1 for the correction", "known_error": "Seventeen donors' levels were 0.19 eV from measured ones on average, but the six deeper than 0.1 eV were 0.4 off and the worst 1.7; those tests had no larger supercell and no relaxation in the hybrid."}, "notes": ["Charges from +1 to −1 were calculated, in a supercell of 50 atoms whose images lie 10.8 Å apart. There, at one mean-value k-point, away from Γ, VASP relaxed 15 defect structures with PBEsol, and then, with r²SCAN+rVV10, the best at each charge that the defect held. A relaxation stops, often at its first step in the second functional, once it is predicted to gain under 4 meV more in the first or 8 meV in the second, and that gain is counted. One that runs out of steps may have up to 50 meV left. The size correction (after Kumagai and Oba) uses a static permittivity of 39 to 104 by axis.", "Only the nearest neighbours are listed, so longer bonds may be left out.", "A shallow level's depth isn't the hybrid's own, since the model takes its mass and permittivity from the study in r²SCAN.", "The remaining notes are on the crystal's structure and ground state.", "A real form can lie above another if it is made at high pressure or temperature. DFT can also misrank two forms, as r²SCAN puts rutile above anatase, and hcp Co above bcc.", "Without spin–orbit coupling, a narrow gap in r²SCAN+rVV10 of a compound of Sb, Te, Hg or Tl can be too wide as well as too narrow."], "caution": "The crystal's structure or ground state is in some doubt; see the notes after the results.", "structure": {"cell": {"a": 4.172, "c": 10.81}, "sites": [["Ge", "3a", 0, 0, 0], ["Te", "3a", 0, 0, 0.4677]], "relaxed_in": "r²SCAN+rVV10", "starting_structure": "a calculated one from the Materials Project"}, "values": {"host_band_gap_eV": 0.56, "stable_charges": [0, -1], "transition_levels": [{"charges": "0/-1", "above_valence_band_eV": 0.0, "below_conduction_band_eV": 0.56, "kind": "shallow acceptor"}]}, "ground_state": {"method": "r²SCAN+rVV10", "program": "our DFT code", "energy_above_hull_meV_per_atom": 24, "magnetic_order": "none"}, "notes_on_the_results": {"notes": ["VASP then relaxed the perfect cell and three of the defect's structures in DD-RSH-CAM, on the same lattice but without dispersion forces. The perfect cell's atoms moved by up to 0.01 Å, which gained 0.01 eV, and the defect's structures were given the same moves beforehand. The valence-band top is the perfect cell's highest level, moved by r²SCAN's step from its k-point to the true top, and the gap of 0.6 eV is DD-RSH-CAM's by our DFT code. These values leave out spin–orbit coupling, which narrows the ground state's gap by 0.08 eV. DD-RSH-CAM's share of exact exchange falls from 100% at short range to 3% at long range, which is the inverse of the crystal's electronic permittivity, and is half way between at 0.4 Å.", "With r²SCAN+rVV10, VASP also relaxed the states that are stable or nearly so in a larger supercell, of 100 atoms whose images lie 14.0 Å apart, and corrected them likewise. That changed their energies by −0.01 eV at 0 and +0.04 eV at −1. DD-RSH-CAM wasn't run in that cell, and its energies at those charges are given the same changes.", "As the Fermi level rises through the gap, the defect's charge goes from 0 to −1. (0/−1) is shallow: no deeper state of its hole was found, and a hydrogen-like model with a calculated band mass of 0.18 free-electron masses binds it by under 0.01 eV. No positive state was found to be stable in the gap (though the crossing (+1/−1) lies only 0.09 eV inside the valence band).", "Counting from the valence-band top, the study from r²SCAN+rVV10's energies, in HSE06's gap of 0.7 eV, has (0/−1) shallow, under 0.01 eV from the valence-band top by a hydrogen-like model.", "At a charge of −1, it has 6 Te at 2.95 to 3.17 Å, where Ge had 6 Te at 2.81 to 3.24 Å.", "The defect's own relaxation in DD-RSH-CAM gained 0.01 eV at +1, 0.00 eV at 0 and 0.01 eV at −1.", "The remaining notes are on the crystal's structure and ground state.", "The crystal lies 24 meV per atom above another structure of this formula, one from Alexandria in space group R-3m, whose strongest bonds, judged by their lengths, form layers."]}, "run_times": {"this_property": ["Our DFT code, r²SCAN DFPT permittivity and Born charges with their ground state (2 atoms, 9×9×9 k-mesh, 18×18×18 k-mesh for the density and further k-points of its own for the field's response): 2.1 min on 4 vCPUs (Intel Xeon 6975P-C).", "Our DFT code, RPA@r²SCAN dielectric matrix at one q-point with its ground state (2 atoms, 2×2×2 k-mesh, 488 empty bands, 150 eV screening cutoff): 3 s on 4 vCPUs (AMD EPYC).", "Our DFT code, DD-RSH-CAM single point (2 atoms, 7×7×7 k-mesh): 14 s on 16 vCPUs (AMD EPYC).", "Our DFT code, DD-RSH-CAM's screened stand-in single point with band energies (2 atoms, 7×7×7 k-mesh, bands at 8 k-points): 44 s on 16 vCPUs (AMD EPYC).", "Our DFT code, r²SCAN single point, 2 runs (2 atoms): 4 s (9×9×9 k-mesh) and 7 s (196 k-points) on 4 vCPUs (Intel Xeon).", "Our DFT code, r²SCAN single point with band energies, 4 runs (2 atoms): from 4 s (432 k-points, bands at 45 k-points) to 12 s (432 k-points, bands at 249 k-points) on 4 vCPUs, summing to 24 s.", "Our DFT code, HSE06 single point with band energies (2 atoms, 7×7×7 k-mesh, bands at 8 k-points): 24 s on 16 vCPUs (AMD EPYC).", "Our DFT code, r²SCAN DFPT Γ-point phonons, permittivity and Born charges with their ground state (2 atoms, 9×9×9 k-mesh, 18×18×18 k-mesh for the density and further k-points of its own for the field's response): 2.0 min on 4 vCPUs (AMD EPYC).", "pydefect, finite-size charge corrections, 18 runs: 2 to 3 s each on 4 vCPUs, summing to 38 s.", "Its runs, timed or not, include those on the perfect crystal, and the semilocal search for the defect's structures."]}}